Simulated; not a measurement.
{"film": "amorphous In–Ga–Zn oxide (In:Ga:Zn = 4:1:1)", "defect": "a proton", "series": "Protons in whole cells of amorphous In–Ga–Zn oxides, from film to film", "method": "Plane-wave PAW DFT in our DFT code, at the one k-point (¼, ¼, ¼) and at the film's own fixed lattice. r²SCAN found the structures, with the middle of a smooth cutoff at 330 eV in the searches and then at 540 eV. HSE06, DD-PBE0 and HISS are single points at those structures, at 510 eV. DD-PBE0 has 1/ε∞ = 0.257 of exact exchange, by the film's calculated ε∞, and HISS is a double range-separated hybrid. An even number of electrons was relaxed without spin, and then tested for a lower magnetic state in r²SCAN, but not in the hybrids. \"HSE06, relaxed\" has each structure converged again in HSE06. The search alone was at the k-point (½, ½, ½). A site is named by the metals about its O in the perfect film. The proton was relaxed from three starts on every O, and from more on the lower ones, with no anneal of the film. The hydride was relaxed in holes throughout the cell, and again about the lowest. A minimum or a hop wasn't kept if its atoms that move over 0.5 Å are 20 or more, and form a chain across the cell, and so join their own images. A glass can relax for good when it's disturbed. So at low or limiting minima the defect was undone and the film relaxed, and any gain of over 0.05 eV was added back there, and at each minimum that is nearer to that film than to the first. That test can miss a gain, so a low site may still owe some of its depth to one. It can also find a gain that a form hadn't taken, which puts that form too high. At −1, H was also searched throughout the cell as a hydroxyl beside two electrons that metals trap, mostly by drawing two metals together as the O between them made way. That search was at (¼, ¼, ¼), and passed over any form whose undoing left the glass itself lower. Each such form has its own correction for images. It had no hops, so how fast it arises is unknown. The table's energies are r²SCAN single points at 540 eV on the search's structures. An O's lowest minimum may also be one that the search for hops came upon, and the low sites were searched hardest. The cell's lowest were relaxed again at 540 eV. A linear fit of ours, of the hybrids' energies to interatomic distances, then picked any further minima of charge +1 that a hybrid might put under the lowest, and up to three of those were converged too. One was passed over if it lay in another relaxed film, or if its own or a neighbour's undoing showed a gain in r²SCAN, or by that fit one of over half its depth in a hybrid. No value is the fit's. A formation energy has the Fermi level at the same method's conduction edge, with the atoms at rest, counts O from ½O₂ and H from ½H₂, and has Kumagai and Oba's correction for a charge's images, as the mean over the cell's converged structures at that charge. The level is the Fermi level at which the lowest forms that were found at the two charges tie, wherever they lie in the cell. It's counted from that edge, so one in the gap is negative. Lengths, charges and harmonic wavenumbers are r²SCAN's. In, Ga and Zn count as bonded to O within 2.65, 2.35 and 2.5 Å, and to H within 2.45, 2.2 and 2.25. A bond to O is broken or made if it passes that by 0.15 Å on both sides.", "film's_making": "The film is modelled by 7 cubic, periodic and stoichiometric cells of 174 atoms, with no surface and no hydrogen of their own. A learned potential cooled each from a melt, at 10 K/ps from 1,900 to 700 K, at no pressure. 1 more of this film's cells was dropped for beginning to crystallise. r²SCAN relaxed the cells to zero pressure, though a cube keeps a shear stress of about 1 GPa, and aged them: it put a vacancy (neutral, and +2) or a proton at each O, or a hydride beside each metal atom, relaxed, undid that and relaxed again, and kept any form that was over 0.04 eV lower with no O–O or metal–metal bond. A wider search can still find lower ones. A sputtered or ALD film isn't made so, and its structure may differ.", "known_errors": "In six cells of different compositions, r²SCAN's search for the proton went on with more starts at every O and about 70% more hops, which lowered the lowest site in one, by 0.06 eV. An anneal by a learned potential, of 32 ps at up to 900 K, then led to a deeper site in two, by 0.12 and 0.18 eV (9 and 15% of the long-range barrier), or in all six, by up to 0.5, if changes that span the cell count. None of those cells was of lowered density. Some of a site's depth in a hybrid may be a gain of the film's that r²SCAN lacks. The remaining tests were of defects at single sites in such films. Forms in five compositions were relaxed again in cells eight times as large, in r²SCAN at the lower cutoff and with no new search. Some bare vacancies then gave their electrons to the band, and fell by 0.4 to 1.5 eV (30% of r²SCAN's gap or more), so the small cell can hold forms that a film wouldn't. They were all three neutral ones whose filled level lay within 0.3 eV of the conduction edge, three of 13 from there to 0.7, and seven of nine at +1 within 0.6, but none of 13 deeper forms. With electrons kept at the defect, 39 levels moved by 0.05 eV (root mean square; 4% of that gap), and 81 formation energies by 0.06, but 20 others, in which more than five atoms move over 0.5 Å, by 0.18 (15%). At the same structures, 16 r²SCAN levels differed in VASP by 0.04 eV, and 40 formation energies by 0.07 (root mean squares; 3 and 5% of the gap). From each method's conduction edge, 29 levels lay on average 0.57 eV higher in r²SCAN than in the RPA with G₀W₀'s edge, and 0.40 higher in HSE06 (19 and 14% of G₀W₀'s gap). DD-PBE0's and HISS's differed from the RPA's by 2 and 5% of it (root mean squares), though their gaps are 17% wider. Those tests were made before the hydroxyl was searched at −1. With about twice the starts its energy stayed within 0.05 eV at 17 of 24 sites, fell at six, by up to 0.3 eV (about 25% of r²SCAN's gap), and rose at one, by 0.4. A site then also starts from the whole cell's other minima, which lowered about one in eight, by a median of 0.3 eV and up to 1.2. Others may be missed by as much. In cells eight times as large, 20 forms with two electrons trapped beside one H were relaxed again too. Five of the nine whose filled level lay over r²SCAN's conduction edge or within 0.3 eV of it gave them to the band, but none of 11 deeper ones. With their electrons kept, their levels moved by 0.05 eV (root mean square; 3% of r²SCAN's gap). With the hydroxyl, 13 r²SCAN levels differed in VASP by 0.02 eV (2% of the gap), and 11 lay on average 0.57 eV over the RPA's, HSE06's 0.36 over, DD-PBE0's 0.04 under and HISS's 0.06 over (19, 12, 1 and 2% of G₀W₀'s gap). The correction for images puts its whole charge at the H, which by a model of two point charges lowers its level by about 0.02 eV.", "lab_check": "We found no measured thermodynamic level or formation energy of this defect in an amorphous film, so those and their trends with composition are unchecked. r²SCAN and HSE06 make H a shallow donor in crystalline ZnO, In₂O₃ and β-Ga₂O₃, as H or muonium is observed to be, while DD-PBE0 and HISS put its (+1/−1) level 0.3 eV under β-Ga₂O₃'s conduction edge. In dense amorphous InGaZnO₄ each method makes the lowest H⁺ stabler than the lowest H⁻ up to the conduction edge, in all eight cells, and in HSE06 no neutral atom was stable at any of 58 sites, as measured carriers and muons imply. A hydroxyl beside two trapped electrons, which was searched after that check, is stabler than the cell's lowest H⁺ at the edge in one of them in DD-PBE0 and HISS, and in none in r²SCAN or HSE06. With no bar set, H⁻'s filled level there (at the 50 or so sites where it stood out from the valence band) was on average 27% shallower in HSE06 than a measured state that grows with H but may be OH's, and 3 to 6% deeper in HISS and DD-PBE0. Five of hydrogen's harmonic wavenumbers in crystalline ZnO and In₂O₃ were 5.3% from measured ones in r²SCAN (root mean square, with the stretches' anharmonicity taken out), which just misses our bar of 5%. HSE06's gap of amorphous InGaZnO₄ is 21% under measured ones, and DD-PBE0's and HISS's are 8 to 9% over.", "cell": {"name": "cell 3", "atoms": "In48 Ga12 Zn12 O102", "side_Å": 13.18, "film's_density_g/cm³": 6.37, "defects_per_cm³": "4e+20"}, "table_in_r²SCAN": {"columns": "the O and its metals; and at its lowest minimum, H's distances to that O and to the next in Å, the furthest move of an atom of the film in Å, and the energy. Energies are in eV, over the table's lowest.", "rows": ["72 In4Zn 0.975 2.08 1.4 0.84", "73 In4 0.970 2.12 0.3 1.01", "74 InGaZn2 0.987 1.96 1.4 0.59", "75 In2Zn2 0.978 1.99 0.8 0.17", "76 In3Ga 0.996 1.68 0.7 0.84", "77 In3 1.007 1.67 0.3 0.47", "78 In3Zn 1.005 1.60 0.9 1.62", "79 In2Ga 0.988 1.78 0.2 0.75", "80 In4 0.983 1.94 0.5 1.18", "81 In2Zn2 0.977 2.20 0.9 0.85", "82 In2Ga 1.014 1.67 0.6 0.58", "83 In2GaZn 0.978 1.94 1.4 0.40", "84 In3Ga 0.986 1.63 0.3 1.09", "85 InGaZn 1.033 1.56 1.5 0.93", "86 In2Ga 0.981 1.83 1.0 0.16", "87 InZn3 0.996 1.71 0.5 0.57", "88 In3 1.010 1.61 0.4 0.42", "89 InGaZn2 1.035 1.58 0.5 1.85", "90 In3Ga 0.975 2.01 1.1 0.63", "91 In3Ga 0.972 2.10 1.1 0.76", "92 In3Ga 0.977 2.05 0.5 0.82", "93 In4 0.983 1.82 0.6 0.29", "94 In3Zn 0.988 1.85 1.1 0.59", "95 In2GaZn 0.974 2.13 0.4 0.69", "96 InGa2 1.014 1.65 0.4 1.16", "97 In3Ga 1.020 1.71 1.1 0.92", "98 In2Ga 0.997 1.69 0.4 0.08", "99 In3 0.986 1.99 0.3 0.47", "100 In2Ga 0.983 2.23 0.3 1.20", "101 In3Ga 0.970 2.22 1.1 0.41", "102 In2Ga 1.017 1.65 0.3 0.87", "103 In3Ga 0.980 2.24 0.4 0.64", "104 In3 0.979 2.02 0.3 0.72", "105 In2Ga 0.993 1.73 0.5 0.80", "106 Ga2Zn 0.978 2.05 0.7 0.78", "107 In2Zn2 1.015 1.57 1.1 0.32", "108 In2GaZn 0.982 1.93 0.9 1.21", "109 In3 0.973 2.11 0.5 0.10", "110 In3 0.979 2.12 0.6 0.59", "111 In3Zn 0.970 2.09 0.8 0.93", "112 In3Zn 0.988 1.97 2.1 0.68", "113 In2Ga 0.991 1.95 0.4 0.68", "114 In3Zn 0.985 1.84 0.3 1.51", "115 In2Zn 1.037 1.54 0.6 0.29", "116 In4 0.981 1.74 0.5 0.93", "117 In3 0.990 1.89 0.5 0.67", "118 In2Ga 1.013 1.54 1.3 0.55", "119 In3Zn 1.035 1.51 0.7 0.78", "120 In4 0.996 1.77 0.5 0.94", "121 In2Ga 0.991 1.93 0.6 0.79", "122 In3Ga 0.979 2.36 0.4 1.13", "123 In3 0.995 1.69 0.5 0.35", "124 In3Zn 0.973 2.26 1.1 0.71", "125 In3Zn 0.982 2.10 0.5 1.49", "126 In3Zn 0.982 2.15 0.3 1.25", "127 In4 1.040 1.47 0.6 0.87", "128 In3Zn 0.992 1.87 2.2 0.60", "129 In2Ga 1.006 1.63 1.1 0.84", "130 In3Zn 0.979 2.04 1.0 0.88", "131 In2GaZn 0.992 1.94 0.7 0.83", "132 In4 0.972 2.06 1.2 0.12", "133 In4 0.988 1.97 0.5 0.42", "134 In2Ga2 0.971 2.43 0.6 0.97", "135 In3Zn 0.979 2.06 0.6 0.73", "136 InGaZn 0.976 2.50 0.4 0.88", "137 In2Ga2 0.996 1.84 0.7 1.04", "138 In3Zn 0.986 1.81 0.9 1.09", "139 In3Ga 1.022 1.57 1.2 0.77", "140 In2Ga2 0.995 1.71 0.4 1.19", "141 In4 1.019 1.64 0.7 1.55", "142 In3Zn 0.993 1.86 1.5 0.54", "143 In3 1.005 1.65 0.3 0.62", "144 In4 0.973 2.35 0.5 0.92", "145 In3 0.977 2.26 0.4 0.49", "146 In3Ga 0.983 1.78 1.2 0.48", "147 In2Ga 0.994 1.71 0.6 0.36", "148 InZn2 0.973 2.45 1.3 0.05", "149 InGaZn2 1.027 1.54 0.8 0.84", "150 In3 0.975 2.24 0.6 0.89", "151 In2Ga 0.995 1.76 0.7 0.65", "152 In3Zn 0.981 1.89 0.4 1.22", "153 In4 0.997 1.71 0.4 1.00", "154 In3Ga 1.001 1.72 0.4 1.96", "155 In2Ga 0.974 2.25 0.7 0.66", "156 In3Zn 0.972 2.14 1.3 0.66", "157 In3Zn 1.002 1.61 0.7 0.61", "158 In4 0.992 1.79 0.8 0.55", "159 In2Ga 1.033 1.55 0.3 0.76", "160 In3Ga 0.988 1.94 0.6 0.64", "161 In3Zn 0.994 1.81 1.2 0.91", "162 In2Ga 0.992 1.76 1.2 0.38", "163 In4 0.975 1.94 0.5 0.66", "164 In3Zn 0.979 2.15 0.3 0.99", "165 In3Ga 0.981 2.01 0.6 1.11", "166 In2GaZn 0.971 1.95 1.6 0.51", "167 In3Zn 1.014 1.56 0.8 1.11", "168 In3 0.994 1.69 1.4 0.00", "169 In3Zn 0.977 2.12 0.4 1.24", "170 In2Ga2 0.969 2.08 0.7 0.95", "171 In2GaZn 0.976 2.21 0.5 1.15", "172 In3Zn 0.984 1.98 1.2 0.29", "173 In2GaZn 1.011 1.65 0.5 1.83"], "mean_eV": 0.78, "standard_deviation_eV": 0.38, "mean_by_metals_eV": {"In2Zn2": "0.44 at 3 sites", "In3": "0.48 at 12 sites", "In2Ga": "0.63 at 16 sites", "In4": "0.80 at 13 sites", "In3Ga": "0.87 at 14 sites", "In3Zn": "0.93 at 22 sites", "In2GaZn": "0.95 at 7 sites", "In2Ga2": "1.04 at 4 sites", "InGaZn2": "1.09 at 3 sites"}}, "cell's_gap_eV": {"r²SCAN": 1.34, "HSE06": 2.36, "DD-PBE0": 3.12, "HISS": 3.26, "HSE06, relaxed": 2.43}, "lowest_at_charge_+1": [{"site": "O 168 (In3)", "its_metals_in_the_perfect_film_(and_how_many_O_each_has)": "In at 2.01 Å (5 O), In at 2.12 Å (6 O), In at 2.14 Å (5 O)", "hydrogen_is": "a hydroxyl", "hydrogen": [{"nearest_O_Å": 0.993, "next_O_Å": 1.69, "between_those_O_Å": 2.63, "nearest_O's_metals": "In at 2.06 Å (5 O), In at 2.15 Å (6 O)", "Bader_charge_e": 0.62}], "H's_wavenumbers_cm⁻¹": [3149, 1147, 820], "film's_change": {"furthest_move": "In by 1.36 Å", "move_over_0.5_Å": "3 In, 6 O, 1 Zn and 1 Ga", "bonds_broken": "5 In–O and 1 Zn–O", "bonds_made": "5 In–O and 1 Zn–O"}, "atoms_within_3.5_Å_xyz": "H 0.00 0.00 0.00; O 0.08 -0.97 -0.17; O -0.59 1.57 -0.23; In -0.45 -0.98 -2.26; In -2.47 1.00 0.39; In 0.19 -2.30 1.40; O -2.45 -0.47 -1.51; O 2.22 1.55 -1.22; In 1.09 2.76 0.17; O 1.66 1.66 1.98; O 1.93 -0.98 -2.36; O -0.40 -1.05 3.07; Zn 0.22 0.86 3.23; O -0.25 0.91 -3.30", "formation_energy_eV": {"r²SCAN": -1.45, "HSE06": -1.17, "DD-PBE0": -0.84, "HISS": -0.64, "HSE06, relaxed": -1.13}}, {"site": "O 148 (InZn2)", "its_metals_in_the_perfect_film_(and_how_many_O_each_has)": "Zn at 1.92 Å (4 O), Zn at 1.92 Å (4 O), In at 2.04 Å (5 O)", "hydrogen_is": "a hydroxyl", "hydrogen": [{"nearest_O_Å": 0.973, "next_O_Å": 2.45, "between_those_O_Å": 3.35, "nearest_O's_metals": "In at 2.13 Å (6 O), Zn at 2.18 Å (5 O), Zn at 2.20 Å (5 O)", "Bader_charge_e": 0.58}], "H's_wavenumbers_cm⁻¹": [3627, 1002, 655], "film's_change": {"furthest_move": "In by 1.31 Å", "move_over_0.5_Å": "2 In and 3 O", "bonds_broken": "4 In–O", "bonds_made": "3 In–O and 2 Zn–O"}, "atoms_within_3.5_Å_xyz": "H 0.00 0.00 0.00; O 0.69 0.44 0.53; O -0.76 -1.63 -1.67; O -2.44 0.02 0.49; In 0.75 -0.73 2.31; Zn 1.08 2.21 -0.72; Zn 2.63 -0.17 -0.24; O 1.85 0.66 -1.96; O -0.50 -2.23 1.59; O -0.68 2.22 -1.61; O 2.07 -2.11 -0.08; In -2.20 2.03 -0.23; In 0.64 -0.74 -2.89; In -0.18 -3.12 -0.34; In -2.42 -1.31 2.01", "formation_energy_eV": {"r²SCAN": -1.4, "HSE06": -1.3, "DD-PBE0": -0.98, "HISS": -1.02, "HSE06, relaxed": -1.26}}, {"site": "O 132 (In4)", "its_metals_in_the_perfect_film_(and_how_many_O_each_has)": "In at 2.09 Å (5 O), In at 2.18 Å (6 O), In at 2.25 Å (6 O), In at 2.46 Å (6 O)", "hydrogen_is": "a hydroxyl", "hydrogen": [{"nearest_O_Å": 0.972, "next_O_Å": 2.06, "between_those_O_Å": 2.89, "nearest_O's_metals": "In at 2.18 Å (6 O), In at 2.29 Å (6 O), In at 2.34 Å (6 O)", "Bader_charge_e": 0.6}], "H's_wavenumbers_cm⁻¹": [3628, 908, 740], "film's_change": {"furthest_move": "O by 1.18 Å", "move_over_0.5_Å": "5 O and 1 In", "bonds_broken": "3 In–O and 1 Zn–O", "bonds_made": "4 In–O"}, "atoms_within_3.5_Å_xyz": "H 0.00 0.00 0.00; O 0.07 0.76 -0.60; O -1.34 -1.34 0.80; O 0.86 -1.84 -1.05; In 0.51 -0.16 -2.52; In -2.16 1.34 -1.00; In 1.84 2.10 -0.03; O -2.00 1.62 1.12; In -1.34 0.28 2.45; O 1.48 1.43 2.04; In -1.18 -2.61 -1.10; In -0.10 -2.66 1.95; O 1.85 -1.76 2.13; O 3.36 0.69 0.01; O -1.20 1.01 -3.07", "formation_energy_eV": {"r²SCAN": -1.33, "HSE06": -1.05, "DD-PBE0": -0.72, "HISS": -0.57, "HSE06, relaxed": -1.05}}], "lowest_H⁻_at_charge_−1,_from_152_starts": [{"hydrogen_is": "H on metal", "hydrogen": [{"nearest_O_Å": 2.71, "its_metals": "In at 1.81 Å (5 O), In at 1.89 Å (5 O)", "Bader_charge_e": -0.43}], "H's_wavenumbers_cm⁻¹": [1729, 697, 609], "film's_change": {"furthest_move": "O by 1.65 Å", "move_over_0.5_Å": "1 O", "bonds_broken": "1 In–O", "bonds_made": "1 In–O and 1 Ga–O"}, "atoms_within_3.5_Å_xyz": "H 0.00 0.00 0.00; In 1.23 1.33 0.09; In -1.80 -0.56 -0.14; O -1.83 0.66 -1.88; O 0.90 -2.07 -1.56; O 0.82 1.42 2.31; O -2.05 -0.06 1.96; O -1.00 -2.44 1.06; O 1.79 0.89 -2.10; O 2.85 0.15 0.82; Zn -0.33 1.92 -2.39; O 0.03 2.99 -0.73; Ga 2.16 -0.95 -2.25", "formation_energy_eV": {"r²SCAN": 0.72, "HSE06": 0.63, "DD-PBE0": 0.29, "HISS": 0.26, "HSE06, relaxed": 0.6}}, {"hydrogen_is": "H on metal", "hydrogen": [{"nearest_O_Å": 2.788, "its_metals": "In at 1.85 Å (4 O), In at 2.09 Å (5 O)", "Bader_charge_e": -0.48}], "H's_wavenumbers_cm⁻¹": [1468, 636, 598], "film's_change": {"furthest_move": "O by 1.44 Å", "move_over_0.5_Å": "2 O", "bonds_broken": "3 In–O", "bonds_made": "1 In–O and 1 Ga–O"}, "atoms_within_3.5_Å_xyz": "H 0.00 0.00 0.00; In 0.88 0.10 -1.63; In -1.39 0.22 1.54; O -2.27 1.60 0.24; O -0.25 -1.27 2.50; O 2.27 1.51 -0.80; O 0.39 -1.87 -2.12; O -2.63 -1.18 0.12; In -1.34 -2.33 -1.06; In 1.80 1.97 1.27; O -0.21 2.03 2.18; O -1.89 -0.40 -2.53; O 2.41 0.12 2.26; Zn -1.00 3.13 0.71; O 0.36 1.55 -2.98; Ga 1.55 -1.38 2.81", "formation_energy_eV": {"r²SCAN": 1.02, "HSE06": 0.85, "DD-PBE0": 0.51, "HISS": 0.39, "HSE06, relaxed": 0.81}}], "level_(+1/−1)_with_H⁻_alone_at_−1,_from_the_conduction_edge_eV": {"r²SCAN": 1.08, "HSE06": 0.97, "DD-PBE0": 0.64, "HISS": 0.64, "HSE06, relaxed": 0.93}, "methods_agree_on_its_sign": true, "lowest_hydroxyls_beside_two_trapped_electrons_at_charge_−1,_from_383_starts": [{"hydrogen_is": "a hydroxyl", "hydrogen": [{"nearest_O_Å": 1.008, "next_O_Å": 1.54, "between_those_O_Å": 2.54, "nearest_O's_metals": "In at 2.14 Å (5 O), In at 2.21 Å (6 O)", "Bader_charge_e": 0.61}], "trapped_electrons": {"of_the_highest_filled_level": "In with 3 O has 22% (and gains 0.71 e), In with 4 O has 15% (and gains 0.42 e)", "closest_of_those_metals": "In–In at 2.91 Å, against 3.76 in the perfect film"}, "H's_wavenumbers_cm⁻¹": [2819, 1183, 1096], "film's_change": {"furthest_move": "O by 2.08 Å", "move_over_0.5_Å": "4 O and 3 In", "bonds_broken": "12 In–O", "bonds_made": "4 In–O"}, "atoms_within_3.5_Å_xyz": "H 0.00 0.00 0.00; O -0.33 0.50 0.81; O 0.68 -0.80 -1.13; In 0.91 -2.33 0.43; In 0.67 2.46 0.56; Ga 1.87 0.41 -1.79; In -2.36 1.06 0.43; O -0.95 -2.79 -0.51; O 2.12 -1.27 1.73; O 1.37 2.21 -1.60; O 2.39 1.45 1.33; O -3.01 -0.68 -0.53; O -1.35 2.84 -0.14; In -0.82 -1.96 -2.44; In -2.49 -2.07 0.98", "formation_energy_eV": {"r²SCAN": 0.75, "HSE06": 0.31, "DD-PBE0": -0.04, "HISS": -0.28, "HSE06, relaxed": 0.27}}, {"hydrogen_is": "a hydroxyl", "hydrogen": [{"nearest_O_Å": 0.985, "next_O_Å": 1.81, "between_those_O_Å": 2.66, "nearest_O's_metals": "In at 2.14 Å (6 O), In at 2.21 Å (5 O)", "Bader_charge_e": 0.6}], "trapped_electrons": {"of_the_highest_filled_level": "In with 3 O has 22% (and gains 0.67 e), In with 5 O has 13% (and gains 0.37 e)", "closest_of_those_metals": "In–In at 2.74 Å, against 3.01 in the perfect film"}, "H's_wavenumbers_cm⁻¹": [3340, 957, 844], "film's_change": {"furthest_move": "O by 1.62 Å", "move_over_0.5_Å": "4 O", "bonds_broken": "4 In–O", "bonds_made": "2 In–O and 1 Zn–O"}, "atoms_within_3.5_Å_xyz": "H 0.00 0.00 0.00; O -0.44 0.85 -0.21; O 1.09 -1.27 -0.69; In 1.73 0.50 -1.83; O -0.08 0.24 2.56; In -0.74 2.04 1.54; In -1.83 0.61 -1.92; O 0.08 -0.24 -2.96; In 1.43 -2.41 0.99; In -0.15 -2.26 -2.08; O -2.10 -1.48 -1.87; O 2.64 -0.88 1.75; Ga -0.92 -1.33 2.88; O 1.29 2.41 1.92; O 3.14 1.34 -0.47; O -0.49 -2.88 1.87", "formation_energy_eV": {"r²SCAN": 0.83, "HSE06": 0.64, "DD-PBE0": 0.32, "HISS": 0.4, "HSE06, relaxed": 0.57}, "notes": ["Here, in r²SCAN, the highest filled level lies over the conduction edge or within 0.3 eV of it, so in a larger cell the band may take its electrons."]}, {"hydrogen_is": "a hydroxyl", "hydrogen": [{"nearest_O_Å": 0.993, "next_O_Å": 1.65, "between_those_O_Å": 2.64, "nearest_O's_metals": "In at 2.09 Å (5 O), In at 2.21 Å (5 O)", "Bader_charge_e": 0.61}], "trapped_electrons": {"of_the_highest_filled_level": "In with 4 O has 19% (and gains 0.60 e), In with 5 O has 16% (and gains 0.42 e)", "closest_of_those_metals": "In–In at 3.06 Å, against 3.81 in the perfect film"}, "H's_wavenumbers_cm⁻¹": [3125, 1184, 905], "film's_change": {"furthest_move": "O by 1.43 Å", "move_over_0.5_Å": "2 O, 2 In and 1 Zn", "bonds_broken": "3 In–O and 1 Zn–O", "bonds_made": "1 Ga–O"}, "atoms_within_3.5_Å_xyz": "H 0.00 0.00 0.00; O 0.53 -0.84 0.04; O -0.87 1.40 0.05; Zn -1.97 -0.22 1.24; In 2.13 -0.46 -1.43; In 0.95 -1.43 2.00; O 0.84 1.00 -2.35; O -2.22 -1.51 -0.06; Zn 0.19 2.28 1.41; Ga -0.79 2.09 -1.72; O 0.62 0.84 2.62; In -0.97 -2.70 -1.31; O 0.49 -1.82 -2.56; O -1.02 -1.37 2.74; O 2.98 1.47 -0.40; O -1.80 0.83 -2.83; O 2.92 -1.91 -0.08", "formation_energy_eV": {"r²SCAN": 0.85, "HSE06": 0.62, "DD-PBE0": 0.3, "HISS": 0.35, "HSE06, relaxed": 0.59}, "notes": ["Here, in r²SCAN, the highest filled level lies over the conduction edge or within 0.3 eV of it, so in a larger cell the band may take its electrons."]}], "that_level_with_the_lower_of_H⁻_and_a_hydroxyl_beside_two_trapped_electrons_eV": {"r²SCAN": 1.08, "HSE06": 0.8, "DD-PBE0": 0.47, "HISS": 0.37, "HSE06, relaxed": 0.77}, "methods_agree_on_that_one's_sign": true, "notes": ["In the search, the defect was undone at 64 minima of charge +1, and the film gained under 0.05 eV at each."], "run_times": ["rough r²SCAN relaxations of a search, in our DFT code, 179 runs (174 to 175 atoms): 149 to 5,474 s each on 4 vCPUs (AMD EPYC, Intel Xeon).", "r²SCAN single points at the search's sites, with the search for lower states, in our DFT code, 5 runs (175 atoms): 28 to 116 s each on one H200.", "r²SCAN single points at the search's sites, with the search for lower states, in our DFT code (175 atoms): 12 s on one H100.", "r²SCAN relaxation and single point, in our DFT code, 11 runs (175 atoms): 13 to 23 s each on one H200.", "single points in HSE06, DD-PBE0, HISS, with the search for lower states, in our DFT code, 22 runs (174 to 175 atoms): 40 to 60 s each on one H200.", "HSE06 relaxation and single point, in our DFT code, 12 runs (174 to 175 atoms): 22 to 30 s each on one H200.", "r²SCAN relaxation and single point, in our DFT code, 5 runs (174 to 175 atoms): 173 to 209 s each on 8 vCPUs (AMD EPYC).", "rough r²SCAN relaxations of a search, in our DFT code (174 atoms): 46 s on 8 vCPUs (AMD EPYC).", "single points in r²SCAN, HSE06, DD-PBE0, HISS, with the search for lower states, in our DFT code (174 atoms): 149 s on one H200.", "single points in HSE06, with the search for lower states, in our DFT code (174 atoms): 43 s on one H200.", "the whole cell's rough r²SCAN force constants, by finite differences, in our DFT code, 18 runs (175 atoms): 133 to 184 s each on one H200.", "r²SCAN saddle search and single point, in our DFT code, 10 runs (175 atoms): 14 to 24 s each on one H200.", "HSE06 saddle search and single point, in our DFT code, 10 runs (175 atoms): 29 to 61 s each on one H200.", "the molecule H₂ in each method, in our DFT code (2 atoms): 136 s on one H200.", "r²SCAN saddle search and single point, in our DFT code, 10 runs (175 atoms): 247 to 731 s each on 8 vCPUs (AMD EPYC, Intel Xeon).", "single points in HSE06, DD-PBE0, HISS, with the search for lower states, in our DFT code, 12 runs (175 atoms): 43 to 71 s each on one H100.", "HSE06 saddle search and single point, in our DFT code, 10 runs (175 atoms): 30 to 44 s each on one H100.", "the whole cell's rough r²SCAN force constants, by finite differences, in our DFT code, 11 runs (175 atoms): 142 to 215 s each on one H100.", "HSE06 relaxation and single point, in our DFT code, 2 runs (175 atoms): 27 to 42 s each on one H100.", "r²SCAN force constants by finite differences, in our DFT code, 10 runs (175 atoms): 15 to 19 s each on one H200.", "r²SCAN force constants by finite differences, in our DFT code, 4 runs (175 atoms): 359 to 695 s each on 8 vCPUs (AMD EPYC, Intel Xeon).", "single points in HSE06, DD-PBE0, HISS, with the search for lower states, in our DFT code, 2 runs (175 atoms): 1,550 to 2,609 s each on 16 vCPUs (Intel Xeon).", "HSE06 relaxation and single point, in our DFT code, 2 runs (175 atoms): 591 to 1,612 s each on 16 vCPUs (AMD EPYC, Intel Xeon)."]}